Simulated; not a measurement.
{"formula": "Ti2TeS2", "space_group": "P2_1/m", "property": "magnetic moments under pressure", "method": {"name": "r²SCAN, from cells of slightly less and more volume with the shape and atoms relaxed, at 0 K", "program": "dft", "known_error": "In our tests of r²SCAN on three strongly magnetic metals, the net moment's fall with pressure was within 12% of the measured one in two of them, but three times too small in YFe₂, and in 29 crystals whose d ln m/d ln V was 1 or more, another meta-GGA found no magnetic order in half, and typically differed by a factor of two in the rest."}, "notes": ["The values leave out spin–orbit coupling.", "The remaining notes are on the crystal's structure and ground state.", "Without a U, r²SCAN can turn an insulating sulfide or selenide with moments into a metal, as r²SCAN did GaV₄S₈ in our tests, though most such metals had no gap in HSE06 either.", "r²SCAN can give a metal moments that are too large, or that the real one lacks, and can choose the wrong order."], "caution": "The crystal's structure or ground state is in some doubt; see the notes after the results.", "values": {"log_moment_slope_with_log_volume": 1.15, "hydrostatic_bulk_modulus_GPa": 46.1}, "structure": {"cell": {"a": 6.581, "b": 3.672, "c": 9.475, "beta": 108.64}, "sites": [["Ti", "2e", 0.1302, 0.25, 0.1382], ["Ti", "2e", 0.3159, 0.25, 0.5093], ["Te", "2e", -0.0044, 0.25, 0.6681], ["S", "2e", 0.5015, 0.25, 0.3303], ["S", "2e", 0.7624, 0.25, 0.9806]], "relaxed_in": "r²SCAN", "starting_structure": "a calculated one from the Open Quantum Materials Database"}, "ground_state": {"method": "r²SCAN", "program": "dft", "energy_above_hull_meV_per_atom": 53, "magnetic_order": "ferrimagnetic", "kind_of_order_is_decided_in_this_method": false}, "notes_on_the_results": {"notes": ["With 2% less and more volume (steps of 0.02 in ln V), and the shape and atoms relaxed, in the same magnetic order, the pressure changes by +0.97 and −0.87 GPa, which is a bulk modulus of 46.1 GPa. Each 1% of volume changes a by 0.45%, b by 0.22% and c by 0.44%, and the angles too.", "The integral of the spin density's size, which is 0.37 μB per atom, changes by −2.26% when squeezed and by +2.36% when stretched, so d ln m/d ln V is 1.15. The net moment changes by −0.008 and +0.006 μB per formula unit.", "The remaining notes are on the crystal's structure and ground state.", "The magnetic order is undecided, since the lowest states are too close to rank with confidence."]}, "run_times": {"this_property": ["r²SCAN relaxation in a fixed cell, 7 runs (10 atoms, 400 k-points, spin-polarised): from 33 s (3 steps) to 2.1 min (5 steps) on 16 vCPUs, summing to 6.8 min."]}}